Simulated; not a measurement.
{"formula": "C24H24MnN6O8S2", "space_group": "P-1", "property": "relaxed structure and formation energy", "method": {"name": "r²SCAN+rVV10", "program": "dft", "known_error": "On molecular and organic crystals with hydrogen in our tests, none with a Hubbard U, it put 14 formation energies 0.1 eV per atom below their measured enthalpies, and made volumes 5% too small, on average. Its competing phases and elements may have used any of our builds. Put on one zero, their energies agreed within 0.13 meV per atom in nine of ten, but about one magnetic run in fifty ended in another state."}, "notes": ["The hull is built from a list of measured and predicted phases of these elements, in the same method. Most of those were relaxed by a learned potential and then loosely by DFT, which in a few left the potential's cell as it was.", "In our tests the cohesive energies of 22 transition metals missed by 0.4 eV per atom on average, and a compound carries its elements' errors in proportion.", "The formation energy leaves out zero-point energy, which matters with so much hydrogen, and in our tests those of compounds rich in N–H bonds lay 0.06 to 0.19 eV per atom below their measured enthalpies.", "An organic compound can lie far above the hull and still keep, since its bonds change only over high barriers.", "The groups are judged by their atoms' distances, and leave out bonds to metals.", "A label such as N1 counts that element's sites, in the structure's order.", "Our list of phases has no other structure of this formula, so none was compared.", "Without a U, the gap in r²SCAN+rVV10 of a compound with moments on an open d shell can be several times too narrow.", "r²SCAN+rVV10 can choose the wrong magnetic order, or give one to a crystal that really has none."], "caution": "Some of these results are doubtful; see the notes after them.", "structure": {"cell": {"a": 5.87, "b": 6.904, "c": 15.277, "alpha": 101.48, "beta": 99.14, "gamma": 96.32}, "sites": [["N", "2i", 0.1743, 0.7611, 0.5299], ["N", "2i", 0.2584, 0.2642, 0.0892], ["N", "2i", 0.3868, 0.7423, 0.5492], ["H", "2i", 0.0554, 0.3675, 0.2326], ["H", "2i", 0.1772, 0.3869, 0.0866], ["H", "2i", 0.1801, 0.8621, 0.694], ["H", "2i", 0.2557, 0.3242, 0.5499], ["H", "2i", 0.2151, 0.6729, 0.9675], ["H", "2i", 0.2173, 0.3561, 0.3918], ["H", "2i", 0.2766, 0.8561, 0.2475], ["H", "2i", 0.3912, 0.2704, 0.0539], ["H", "2i", 0.371, 0.7964, 0.0566], ["H", "2i", 0.411, 0.3481, 0.7141], ["H", "2i", 0.3458, 0.8593, 0.8532], ["H", "2i", 0.4317, 0.8686, 0.4103], ["Mn", "1a", 0, 0, 0], ["C", "2i", 0.0754, 0.2504, 0.7422], ["C", "2i", 0.0985, 0.765, 0.4384], ["C", "2i", 0.1406, 0.2882, 0.5952], ["C", "2i", 0.1619, 0.8134, 0.2918], ["C", "2i", 0.2275, 0.2998, 0.6863], ["C", "2i", 0.2228, 0.3181, 0.2491], ["C", "2i", 0.2486, 0.8202, 0.382], ["C", "2i", 0.3137, 0.3131, 0.3378], ["C", "2i", 0.3481, 0.2599, 0.1803], ["C", "2i", 0.3463, 0.8112, 0.7106], ["C", "2i", 0.4387, 0.8089, 0.7991], ["C", "2i", 0.468, 0.747, 0.6409], ["O", "2i", 0.08, 0.4442, 0.9068], ["O", "2i", 0.089, 0.0882, 0.8815], ["O", "2i", 0.277, 0.8115, 1], ["O", "2i", 0.4337, 0.3137, 0.8736], ["S", "2i", 0.1797, 0.2768, 0.859]], "relaxed_in": "r²SCAN+rVV10", "before_relaxation": {"source": "a measured one from the Crystallography Open Database", "space_group": "P-1", "cell": {"a": 6.003, "b": 7.049, "c": 15.438, "alpha": 100.33, "beta": 100.03, "gamma": 96.3}, "sites": [["N", "2i", 0.1786, 0.7635, 0.5274], ["N", "2i", 0.2545, 0.2591, 0.0918], ["N", "2i", 0.387, 0.7467, 0.5466], ["H", "2i", 0.079, 0.365, 0.2412], ["H", "2i", 0.174, 0.361, 0.094], ["H", "2i", 0.193, 0.859, 0.6912], ["H", "2i", 0.231, 0.309, 0.554], ["H", "2i", 0.232, 0.69, 0.9724], ["H", "2i", 0.246, 0.353, 0.385], ["H", "2i", 0.257, 0.846, 0.2526], ["H", "2i", 0.356, 0.267, 0.0654], ["H", "2i", 0.364, 0.814, 0.0501], ["H", "2i", 0.365, 0.343, 0.7143], ["H", "2i", 0.369, 0.849, 0.8387], ["H", "2i", 0.395, 0.866, 0.3995], ["Mn", "1a", 0, 0, 0], ["C", "2i", 0.0752, 0.2556, 0.745], ["C", "2i", 0.1012, 0.7631, 0.4343], ["C", "2i", 0.1328, 0.2902, 0.5987], ["C", "2i", 0.1575, 0.8061, 0.2883], ["C", "2i", 0.2205, 0.304, 0.6889], ["C", "2i", 0.2275, 0.3119, 0.2507], ["C", "2i", 0.2456, 0.8147, 0.3782], ["C", "2i", 0.3186, 0.3082, 0.3388], ["C", "2i", 0.3469, 0.2549, 0.1833], ["C", "2i", 0.3512, 0.8139, 0.707], ["C", "2i", 0.4439, 0.8114, 0.7953], ["C", "2i", 0.4685, 0.7513, 0.6394], ["O", "2i", 0.0878, 0.4446, 0.9061], ["O", "2i", 0.0941, 0.0987, 0.8841], ["O", "2i", 0.2714, 0.8124, 0.9999], ["O", "2i", 0.4289, 0.3142, 0.8748], ["S", "2i", 0.1817, 0.2814, 0.8609]]}}, "values": {"formation_energy_eV_per_atom": -0.285, "energy_above_hull_meV_per_atom": 235, "cohesive_energy_eV_per_atom": 4.94, "band_gap_eV": 1.38, "gap_is_direct": false, "least_direct_gap_eV": 1.47, "density_g_per_cm3": 1.8, "volume_Å3_per_atom": 9.12, "magnetic_order": "ferromagnetic", "kind_of_order_is_decided_in_this_method": false, "net_moment_μB_per_formula_unit": 5.0, "covalent_groups_of_non_metals_per_formula_unit": {"C12H10N3O3S": 2, "H2O": 2}, "dimensions_of_bonding": 1, "is_polar": false, "nearest_neighbours_Å": {"H–O": 0.98, "N–H": 1.02, "H–C": 1.08, "N–N": 1.26, "C–C": 1.38, "O–S": 1.46, "Mn–O": 2.14}, "neighbours": {"N1 and N3": "1 N at 1.26 Å and 1 C at 1.40 Å (N–N–C 114 to 115°)", "N2": "2 H at 1.02 Å (108° apart), 1 C at 1.42 Å and 1 Mn at 2.29 Å (C–N–Mn 120°)", "H1, H3, H4, H6, H7, H10, H11 and H12": "1 C at 1.08 to 1.09 Å", "H2": "1 N at 1.02 Å, facing 1 O at 2.01 Å (N–H···O 157°)", "H5": "1 O at 0.99 Å, facing 1 O at 1.70 Å (O–H···O 173°)", "H8": "1 N at 1.02 Å, facing 1 O at 2.31 Å (N–H···O 159°)", "H9": "1 O at 0.98 Å, facing 1 O at 1.78 Å (O–H···O 156°)", "Mn": "4 O (2 at 2.14 and 2 at 2.19 Å) and 2 N at 2.29 Å [MnO₄N₂ octahedron]", "C1": "2 C at 1.39 and 1.40 Å (121° apart) and 1 S at 1.76 Å", "C2, C9 and C12": "2 C at 1.40 Å and 1 N at 1.40 to 1.42 Å", "C3, C4, C5, C6, C7, C8, C10 and C11": "1 H at 1.08 to 1.09 Å and 2 C at 1.38 to 1.40 Å (C–C–C 119 to 120°)", "O1 and O4": "1 S at 1.46 to 1.47 Å", "O2": "1 S at 1.48 Å and 1 Mn at 2.14 Å (S–O–Mn 136°)", "O3": "2 H at 0.98 and 0.99 Å (104° apart) and 1 Mn at 2.19 Å", "S": "3 O (1 at 1.46, 1 at 1.47 and 1 at 1.48 Å) and 1 C at 1.76 Å"}, "lowest_mixture_of_other_formulas": [{"formula": "(NH4)2CO3·H2O", "space_group": "Pnma", "share_of_atoms": 0.349, "formation_energy_eV_per_atom": -0.855, "structure_is_from": "OQMD"}, {"formula": "C", "share_of_atoms": 0.328}, {"formula": "NH4CH2O2N", "space_group": "Ibam", "share_of_atoms": 0.226, "formation_energy_eV_per_atom": -0.731, "structure_is_from": "the Materials Project"}, {"formula": "(NH4)2S", "space_group": "Fm-3m", "share_of_atoms": 0.056, "formation_energy_eV_per_atom": -0.377, "structure_is_from": "OQMD"}, {"formula": "MnS2", "space_group": "P-3m1", "share_of_atoms": 0.031, "formation_energy_eV_per_atom": -0.8, "structure_is_by_analogy": true}, {"formula": "MnS", "space_group": "F-43m", "share_of_atoms": 0.01, "formation_energy_eV_per_atom": -1.103, "structure_is_from": "the Materials Project"}], "energy_above_that_mixture_meV_per_atom": 235}, "measured": ["Measured at an unlisted temperature: a = 6.003 Å, b = 7.049 Å, c = 15.438 Å, α = 100.33°, β = 100.03° and γ = 96.30° (Dalton Transactions, 2009; COD 7000729). The relaxed volume is 5.4% smaller. In the measured cell, the relaxed fractional coordinates put every atom but H within 0.08 Å of its measured place, and every H within 0.30 Å. A measured place of H is often rough, above all where it was found with X-rays, which hardly see H and put it too near the atom that it is bonded to."], "notes_on_the_results": {"notes": ["DFT reaches this structure both by itself and after a learned potential has taken the relaxation's first steps. No distortion of lower symmetry was looked for, except any that an order of spins or orbitals brings, so the crystal may be unstable against one.", "Another state ties with parallel spins, which are shown by convention.", "The lowest orders that were compared lie within 1 meV per magnetic atom of each other, so in this method the crystal would order only below about 10 K, if at all, unless other pairs of spins couple more strongly.", "Its volume ends 5% smaller than in the measured structure from which it began. The calculation leaves out thermal and zero-point expansion.", "Through its 2 N and 4 O, Mn shares corners with 2 S. Through its 3 O, S shares a corner with 1 Mn. That count leaves out C.", "The strongest bonds, judged by their lengths, form chains, and the shortest contact between those is H–O at 1.70 Å. Between atoms other than H it is O–O at 2.68 Å.", "The formation energy is relative to N₂ molecules, H₂ molecules, antiferromagnetic δ-Mn (lower in r²SCAN+rVV10 than its usual form), graphite, O₂ molecules and orthorhombic S₈.", "The MnS in the mixture lies 13 meV per atom below its usual form, which is in space group Fm-3m (COD 9008675).", "The magnetic order is undecided, since the lowest states are too close to rank with confidence.", "The gap depends on the order: in r²SCAN+rVV10 and on the same k-points, another state, with opposed spins and no net moment, has a gap that is 0.10 eV wider.", "The band gap runs from the top of the valence bands at the zone-boundary point k = (0, 0.5, 0) in the majority spin to the bottom of the conduction bands at the zone-boundary point k = (0.5, −0.5, 0.5) in the other. The least direct gap within one spin lies at the zone-boundary point k = (0, 0.5, 0). Here k is in the reciprocal axes of the conventional cell."]}, "run_times": {"relaxation_and_ground_state": ["The learned potential PET-OMat, first guess at the structure, which DFT may not use (65 atoms): 24 s on 4 vCPUs (Intel Xeon).", "r²SCAN+rVV10 single point, 15 runs (spin-polarised): from 15 s (65 atoms, 18 k-points) to 36 s (130 atoms, 12 k-points, light settings) on 16 vCPUs (AMD EPYC), summing to 5.7 min.", "r²SCAN+rVV10 relaxation, 6 runs (spin-polarised): from 26 s (65 atoms, 24 k-points, 2 steps) to 95 s (65 atoms, 84 k-points, 2 steps) on 16 vCPUs (AMD EPYC), summing to 6.6 min.", "r²SCAN+rVV10 single point with band energies, 2 runs (65 atoms, 84 k-points, spin-polarised): 62 s (bands at 37 k-points) and 1.7 min (bands at 80 k-points) on 16 vCPUs (AMD EPYC).", "r²SCAN+rVV10 single point, 2 runs (65 atoms, 84 k-points, spin-polarised): 50 to 77 s each on 16 vCPUs (AMD EPYC).", "Together these used 4.6 vCPU-hours."]}}